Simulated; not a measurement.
{"formula": "La6YSc", "space_group": "P4/mmm", "property": "Bader charges", "method": {"name": "r²SCAN, with Bader's analysis of the density", "program": "our DFT code", "known_error": "In our tests on over 100 crystals, our DFT code's and VASP's mean charges of an element differed by 0.01 e in the median, and by about 0.3 e at most, in perchlorates, where our DFT code's match a calculation with all the electrons."}, "notes": ["A Bader charge is not an oxidation state: in a salt it's usually smaller, and in an alloy it also counts how the atoms share the space.", "Our own script averages the atoms' charges, and gives any maximum of the density on a bond between two like atoms of a non-metal or metalloid to those atoms."], "caution": "Some of these results are doubtful; see the notes after them.", "structure": {"cell": {"a": 5.222, "c": 10.378}, "sites": [["La", "1a", 0, 0, 0], ["La", "1b", 0, 0, 0.5], ["La", "4i", 0, 0.5, 0.253], ["Y", "1c", 0.5, 0.5, 0], ["Sc", "1d", 0.5, 0.5, 0.5]], "relaxed_in": "r²SCAN", "starting_structure": "a calculated one from the Alexandria database"}, "values": {"mean_charges_e": null}, "ground_state": {"method": "r²SCAN", "program": "our DFT code", "energy_above_hull_meV_per_atom": 31, "magnetic_order": "antiferromagnetic"}, "notes_on_the_results": {"notes": ["A run for this analysis departs from the ground state's: a moment differs by 0.61 μB. So one of the two isn't converged, or they are in different states. For that reason its figures, which follow, don't count as the crystal's values.", "Bader charges, in e, as each element's mean: La −0.01, Y +0.14 and Sc −0.08.", "The atoms' regions have mean volumes, in Å³, of: La 36.7, Y 32.5 and Sc 30.6.", "The remaining notes are on the crystal's structure and ground state.", "Only some starts reach its moments, and DFT often gives such a metal moments that the real one lacks, so this one's may not be real."]}, "run_times": {"this_property": ["Our DFT code, r²SCAN single point with Bader charges, 2 runs (16 atoms, 196 k-points, spin-polarised): 62 to 65 s each on 16 vCPUs (AMD EPYC)."]}}